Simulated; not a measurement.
{"formula": "ScGaO3", "space_group": "P6_3/mmc", "property": "orbital make-up of the electronic states", "method": {"name": "r²SCAN, with Löwdin's projections of the states", "program": "our DFT code", "known_error": "In our tests on 61 crystals, our DFT code and VASP agreed within 0.05 eV on a centre and 1 point on a share nine times in ten, but another choice of orbitals often changes a share by 10 to 60% of itself, and typically moves a centre by 0.1 eV, or by 0.3 for an early metal's d and 0.7 for a metal's p."}, "notes": ["Our DFT code projects the states on free atoms' orbitals, made orthogonal by Löwdin's method, and our own script averages over energy, so counts and shares are approximate.", "A shell's centre is the mean energy of the middle 80% of its filled states, over all its element's atoms, and its marks are the means around their 10% and 90% points. Its count includes its share of the bonds, so a formally empty shell has one too.", "What a shell has below the lowest energy that is counted, as in the 2s bands of N, O and F, is left out, so its count can be short.", "Energies are from the valence-band top, and states are counted down to −12 eV, or −17 for Ga 4s. A shell may have gaps between its marks, so its centre is a mean and needn't be a level. Weight in a distant band can pull a mark far out, and the centre too.", "The shares of the highest filled and the lowest empty state are means over any states that are degenerate with them. Those within 0.3 eV can differ, since a flatter band nearby can outweigh that state.", "The rest of the states lies in shells that aren't named, such as most elements' outer s, or in no orbital, as between the atoms. Most metals' empty p shells aren't projected on, so their neighbours' counts and shares take in part of that weight.", "The d shell of Sc is wide enough to take in part of the neighbours' states, so its weight in the filled states can be too high.", "The remaining notes are on the crystal's structure and ground state.", "The gap in r²SCAN is typically 20 to 30% too narrow, by our tests."], "caution": "The crystal's structure or ground state is in some doubt; see the notes after the results.", "structure": {"cell": {"a": 3.286, "c": 11.755}, "sites": [["Sc", "2a", 0, 0, 0], ["Ga", "2c", "1/3", "2/3", 0.25], ["O", "2b", 0, 0, 0.25], ["O", "4f", "1/3", "2/3", 0.0841]], "relaxed_in": "r²SCAN", "starting_structure": "a calculated one from the Alexandria database"}, "values": {"filled_shells": {"Sc 3d": {"electrons_per_atom": 1.1, "centre_eV": -2.48, "lower_mark_eV": -4.2, "upper_mark_eV": -1.1}, "Ga 4s": {"electrons_per_atom": 0.5, "centre_eV": -5.89, "lower_mark_eV": -6.7, "upper_mark_eV": -4.0}, "Ga 4p": {"electrons_per_atom": 0.7, "centre_eV": -3.74, "lower_mark_eV": -5.5, "upper_mark_eV": -2.0}, "O 2p": {"electrons_per_atom": 5.0, "centre_eV": -2.24, "lower_mark_eV": -4.8, "upper_mark_eV": -0.5}}, "shares_within_0.3_eV_of_the_valence_band_top_percent": {"O 2p": 97, "Sc 3d": 1, "the rest": 2}, "shares_within_0.3_eV_of_the_conduction_band_bottom_percent": {"Ga 4s": 51, "Sc 3d": 9, "O 2p": 7, "Ga 4p": 2, "the rest": 30}, "shares_of_the_highest_filled_state_percent": {"O 2p": 99, "the rest": 1}, "shares_of_the_lowest_empty_state_percent": {"Ga 4s": 53, "Sc 3d": 9, "O 2p": 5, "the rest": 33}}, "ground_state": {"method": "r²SCAN", "program": "our DFT code", "energy_above_hull_meV_per_atom": 14, "magnetic_order": "none"}, "notes_on_the_results": {"notes": ["The remaining notes are on the crystal's structure and ground state.", "The crystal lies 14 meV per atom above another structure of this formula, one from the Materials Project in space group P6_3cm."]}, "run_times": {"this_property": ["Our DFT code, r²SCAN single point with density of states (10 atoms, 243 k-points, 1,805-point k-mesh for the density of states): 4 s on 16 vCPUs (AMD EPYC)."]}}